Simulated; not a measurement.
{"formula": "BiB4O6(OH)3", "space_group": "P-1", "property": "band gap", "method": {"name": "HSE06, without phonons or spin–orbit coupling, but for the values that name the coupling", "program": "dft", "known_error": "In our tests on 56 compounds of Tl, Pb or Bi, HSE06 without spin–orbit coupling missed the measured gap by 0.5 eV on average, and was usually too wide."}, "notes": ["HSE06's band edges were sought on its k-mesh, at points where the ground state's bands lie at or near their edges, and where its own levels pointed to a narrower gap. So a place that symmetry doesn't fix is usually taken from those bands, and is only rough.", "The change that spin–orbit coupling makes to the gap is from HSE06 made self-consistent with it.", "In our tests on 16 gaps under 4 eV, HSE06 with the coupling was 0.2 eV narrower than measured on average, and it can be 1 eV narrower in an ionic crystal.", "Coordinates of k are in the reciprocal axes of the conventional cell."], "values": {"band_gap_eV": 5.77, "gap_type": "indirect", "valence_top_at": "near k = (0.43, 0.41, −0.23)", "conduction_bottom_at": "zone-boundary point k = (0, 0, 0.5)", "least_direct_gap_eV": 5.95, "least_direct_gap_at": "zone-boundary point k = (0, 0, 0.5)", "band_gap_with_spin_orbit_eV": 5.1, "least_direct_gap_with_spin_orbit_eV": 5.28}, "structure": {"cell": {"a": 4.272, "b": 8.506, "c": 10.426, "alpha": 113.29, "beta": 101.49, "gamma": 90.74}, "sites": [["Bi", "2i", 0.1663, 0.3275, 0.0448], ["H", "2i", 0.0519, 0.3569, 0.785], ["H", "2i", 0.0864, 0.9168, 0.3893], ["H", "2i", 0.4646, 0.5587, 0.3979], ["B", "2i", 0.0093, 0.1108, 0.2441], ["B", "2i", 0.114, 0.7862, 0.5122], ["B", "2i", 0.2508, 0.6231, 0.6543], ["B", "2i", 0.4546, 0.95, 0.1356], ["O", "2i", 0.0219, 0.103, 0.3848], ["O", "2i", 0.0854, 0.721, 0.751], ["O", "2i", 0.1199, 0.4395, 0.8852], ["O", "2i", 0.1365, 0.8039, 0.3905], ["O", "2i", 0.2223, 0.031, 0.8656], ["O", "2i", 0.2448, 0.6447, 0.5284], ["O", "2i", 0.3163, 0.7866, 0.0603], ["O", "2i", 0.3196, 0.093, 0.2086], ["O", "2i", 0.4192, 0.4985, 0.6776]], "relaxed_in": "r²SCAN+rVV10", "starting_structure": "a calculated one from the Open Quantum Materials Database"}, "ground_state": {"method": "r²SCAN+rVV10", "program": "dft", "energy_above_hull_meV_per_atom": 15, "band_gap_eV": 4.91, "band_gap_with_spin_orbit_eV": 4.25, "magnetic_order": "none"}, "run_times": {"this_property": ["HSE06 single point with band energies, 2 runs (34 atoms): 26 s (16 k-points, bands at 2 k-points) and 42 s (20 k-points, bands at 8 k-points) on 16 vCPUs (AMD EPYC).", "HSE06+SOC single point with band energies (34 atoms, 16 k-points, bands at 2 k-points): 2.7 min on 32 vCPUs (AMD EPYC).", "Together these used 1.8 vCPU-hours."]}}